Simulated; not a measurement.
{"formula": "Cs5CdNi4F15", "space_group": "P6_3/mmc", "property": "relaxed structure and formation energy", "method": {"name": "r²SCAN+U (U = 2.4 eV on Ni)", "program": "dft", "known_error": "On oxides and halides with a U in our tests, it missed measured formation enthalpies by 0.03 eV per atom and volumes by 1% on average. Its competing phases and elements may have used any of our builds. Put on one zero, their energies agreed within 0.13 meV per atom in nine of ten, but about one magnetic run in fifty ended in another state."}, "notes": ["A learned potential took the relaxation's first steps, and DFT finished it. No distortion of lower symmetry was looked for, except any that an order of spins or orbitals brings, so the crystal may be unstable against one.", "The hull is built from a list of measured and predicted phases of these elements, in the same method. Most of those were relaxed by a learned potential and then loosely by DFT, which in a few left the potential's cell as it was.", "The energies of the metals with a U, and of O₂, F₂ and Cl₂, each have a shift that is fitted to measured formation enthalpies.", "In our tests on fluorides of Cr and Co, the method favoured the metal's higher valence by about 0.2 eV per metal atom, which bears on the energy above the hull.", "A label such as Cs1 counts that element's sites, in the structure's order.", "The formation energy is relative to bcc Cs, hcp Cd, Ni's fitted energy and F₂'s fitted energy.", "Our list of phases has no other structure of this formula, so none was compared.", "In our tests on five chlorides and bromides, the gap in r²SCAN with a U was up to 1.5 eV too narrow. We have tested no fluoride, whose gap may be several eV too narrow.", "r²SCAN+U can choose the wrong magnetic order, or give one to a crystal that really has none."], "structure": {"cell": {"a": 6.214, "c": 25.199}, "sites": [["Cs", "2c", "1/3", "2/3", 0.25], ["Cs", "4e", 0, 0, 0.1543], ["Cs", "4f", "1/3", "2/3", 0.0569], ["Cd", "2a", 0, 0, 0], ["Ni", "4f", "1/3", "2/3", 0.5912], ["Ni", "4f", "1/3", "2/3", 0.6974], ["F", "6h", 0.809, 0.618, 0.25], ["F", "12k", 0.1743, 0.3486, 0.5494], ["F", "12k", 0.4749, 0.9498, 0.6461]], "relaxed_in": "r²SCAN+U (U = 2.4 eV on Ni)", "before_relaxation": {"source": "a calculated one from the Materials Cloud three-dimensional crystals database, as copied in the data set Massive Atomic Diversity", "space_group": "P6_3/mmc", "cell": {"a": 6.152, "c": 25.16}, "sites": [["Cs", "2c", "1/3", "2/3", 0.25], ["Cs", "4e", 0, 0, 0.154], ["Cs", "4f", "1/3", "2/3", 0.0562], ["Cd", "2a", 0, 0, 0], ["Ni", "4f", "1/3", "2/3", 0.5921], ["Ni", "4f", "1/3", "2/3", 0.6977], ["F", "6h", 0.81, 0.62, 0.25], ["F", "12k", 0.1746, 0.3492, 0.5498], ["F", "12k", 0.4757, 0.9514, 0.6461]]}}, "values": {"formation_energy_eV_per_atom": -2.654, "energy_above_hull_meV_per_atom": 1, "band_gap_eV": 4.94, "gap_is_direct": false, "least_direct_gap_eV": 4.96, "density_g_per_cm3": 5.11, "volume_Å3_per_atom": 16.86, "magnetic_order": "antiferromagnetic", "kind_of_order_is_decided_in_this_method": true, "net_moment_μB_per_formula_unit": 0.0, "dimensions_of_bonding": 3, "is_polar": false, "nearest_neighbours_Å": {"Ni–F": 2.0, "Cd–F": 2.25, "Cs–F": 3.05}, "neighbours": {"Cs1": "12 F (6 at 3.12 and 6 at 3.33 Å) [CsF₁₂ anticuboctahedron]", "Cs2": "12 F (6 at 3.13, 3 at 3.17 and 3 at 3.24 Å) [CsF₁₂ anticuboctahedron]", "Cs3": "12 F (3 at 3.05, 6 at 3.11 and 3 at 3.18 Å) [CsF₁₂ cuboctahedron]", "Cd": "6 F at 2.25 Å [CdF₆ octahedron]", "Ni1 and Ni2": "6 F at 2.00 to 2.06 Å [NiF₆ octahedron, angles 80 to 98°]", "F1 and F3": "2 Ni at 2.00 to 2.06 Å (82 to 83° apart) and 4 Cs at 3.05 to 3.33 Å", "F2": "1 Ni at 2.01 Å, 1 Cd at 2.25 Å (Ni–F–Cd 178°) and 4 Cs (2 at 3.11, 1 at 3.18 and 1 at 3.24 Å)"}, "shortest_distances_of_other_pairs_Å": {"Ni–Ni": 2.65, "Cs–Ni": 3.69, "Cs–Cd": 3.86}, "lowest_mixture_of_other_formulas": [{"formula": "Cs4CdNi3F12", "space_group": "R-3m", "share_of_atoms": 0.8, "formation_energy_eV_per_atom": -2.662, "structure_is_from": "the Materials Project"}, {"formula": "CsNiF3", "space_group": "R-3m", "share_of_atoms": 0.2, "formation_energy_eV_per_atom": -2.626, "structure_is_from": "the Materials Project"}], "energy_above_that_mixture_meV_per_atom": 1}, "notes_on_the_results": {"notes": ["Through its 6 F, Cd shares corners with 6 Ni. Through its 6 F, Ni1 shares a face with 1 Ni, and corners with 3 Cd. Through its 6 F, Ni2 shares faces with 2 Ni. That count leaves out Cs.", "Occupations of the d shells' natural orbitals, out of 1 for each spin, with U = 2.4 eV on Ni: Ni1, majority 1.00 × 5 and minority 1.00 × 3, 0.10 × 2; Ni2, majority 1.00 × 5 and minority 1.00 × 3, 0.11 × 2.", "The band gap is indirect, from Γ to M. The least direct gap lies at M."]}, "run_times": {"relaxation_and_ground_state": ["The learned potential PET-OMat, first guess at the structure, which DFT may not use (50 atoms): 12 s on 4 vCPUs (AMD EPYC).", "r²SCAN+U single point, 43 runs (spin-polarised): from 11 s (50 atoms, 16 k-points, light settings) to 56 s (50 atoms, 72 k-points) on 16 vCPUs (AMD EPYC), summing to 14 min.", "r²SCAN+U relaxation (50 atoms, 16 k-points, spin-polarised, 6 steps): 20 s on 16 vCPUs (AMD EPYC).", "r²SCAN+U single point (50 atoms, 16 k-points, light settings): 2.4 min on 4 vCPUs (AMD EPYC).", "r²SCAN+U single point with band energies, 3 runs (50 atoms, 72 k-points, spin-polarised): from 68 s (bands at 10 k-points) to 1.9 min (bands at 30 k-points) on 16 vCPUs (AMD EPYC), summing to 4.7 min.", "Together these used 5.3 vCPU-hours."]}}